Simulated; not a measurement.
{"formula": "V8Al7", "space_group": "P4_2/mnm", "property": "altermagnetism and spin splitting", "method": {"name": "r²SCAN", "program": "dft", "known_error": "Its classing of a given order agreed with a second analysis for all 137 antiferromagnets in our tests, so it is as sure as the calculated order and structure."}, "notes": ["The remaining notes are on the crystal's structure and ground state.", "r²SCAN can give a metal moments that are too large, or that the real one lacks, and can choose the wrong order."], "values": {"is_altermagnet": false, "largest_spin_moment_within_a_sphere_μB": 1.05, "best_other_order_less_best_altermagnet_meV_per_magnetic_atom": -15}, "structure": {"cell": {"a": 9.402, "c": 4.874}, "sites": [["V", "8i", 0.1189, 0.4671, 0], ["V", "8j", 0.1822, 0.1822, 0.2476], ["Al", "2a", 0, 0, 0], ["Al", "4f", 0.3923, 0.3923, 0], ["Al", "8i", 0.0647, 0.7314, 0]], "relaxed_in": "r²SCAN", "starting_structure": "a calculated one from the Open Quantum Materials Database"}, "ground_state": {"method": "r²SCAN", "program": "dft", "energy_above_hull_meV_per_atom": 113, "magnetic_order": "antiferromagnetic"}, "notes_on_the_results": {"notes": ["In the calculated order, spins are opposed in all of the V2–V2 pairs at 2.41 Å and in all at 2.46 Å. An element's sites are numbered as they come in the structure. The real crystal's pattern can be another.", "It isn't an altermagnet, since an inversion takes one spin's atoms to the other's, which makes the two spins' bands the same at every k-point. Of the orders that were searched, the best altermagnet lies 15 meV per magnetic atom higher. That compares the best order of each sort on the structure and k-points of the search's rougher runs, and so leaves out what each gains by relaxing."]}}